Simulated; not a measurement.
{"formula": "KCu2H3Se2O10", "space_group": "C2/m", "property": "surface energy and band edges", "of": {"face": "(1 1 0)", "terminations": ["2 O (out of 3 O), with Se at 0.51 Å, Cu at 0.90 Å, Se at 1.29 Å, 3 O at 1.83 Å and O at 2.17 Å beneath it as cut", "O (out of 3 O), with O at 0.28 Å beneath it as cut"]}, "method": {"name": "r²SCAN on a slab, with HSE06 for the band edges that are marked so", "program": "dft"}, "notes": ["The cut shares one plane's atoms unevenly between the two sides, and a face that ends in a whole plane can have very different values.", "The slab's two sides differ, so its energy and stress are their means, and any pair of numbers is in the order of the terminations.", "The slab is bare and stoichiometric. A learned potential (PET-OMat) chose its cut and starting positions, from which r²SCAN relaxed it, with its middle held.", "The remaining notes are on the crystal's structure and ground state.", "r²SCAN can choose the wrong magnetic order, or give one to a crystal that really has none."], "caution": "Some of these results are doubtful; see the notes after them.", "structure": {"cell": {"a": 9.129, "b": 6.422, "c": 7.897, "beta": 117.76}, "sites": [["K", "2a", 0, 0, 0], ["Cu", "4f", 0.25, 0.25, 0.5], ["H", "2c", 0, 0, 0.5], ["H", "4i", 0.197, 0, 0.7066], ["Se", "4i", 0.4229, 0, 0.2119], ["O", "4i", 0.1508, 0, 0.5673], ["O", "4i", 0.3024, 0, 0.9829], ["O", "4i", 0.3134, 0, 0.329], ["O", "8j", 0.0412, 0.2876, 0.2709]], "relaxed_in": "r²SCAN", "starting_structure": "a calculated one from the Materials Cloud three-dimensional crystals database, as copied in the data set Massive Atomic Diversity", "slab": {"atoms": 72, "thickness_A": 20.1, "surface_cell": {"a": 5.58, "b": 7.74, "gamma": 70.6}}}, "values": {"mean_surface_energy_J_per_m2": null, "ionisation_energy_eV": null, "electron_affinity_eV": null}, "ground_state": {"method": "r²SCAN", "program": "dft", "energy_above_hull_meV_per_atom": 0, "magnetic_order": "ferromagnetic", "kind_of_order_is_decided_in_this_method": false}, "notes_on_the_results": {"notes": ["The slab, or the cell that it's set against, may not have kept the crystal's state of spins and orbitals, since the slab has under a quarter of that cell's gap. So its figures are unreliable, and none is given as a value.", "The cut breaks 4.9 Cu–O (2.03 to 2.34 Å), 4.9 K–O (2.72 to 2.83 Å) and 4.9 Se–O (1.62 to 1.67 Å) bonds per nm², for the two new faces together.", "The remaining notes are on the crystal's structure and ground state.", "The magnetic order is undecided, since the lowest states are too close to rank with confidence.", "Without a U, the gap in r²SCAN of a compound with moments on an open d shell can be several times too narrow."], "on_the_method": {"known_error": "None applies, since it gives no value."}}, "run_times": {"this_property": ["The learned potential PET-OMat, first guess at the structure, which DFT may not use (18 atoms): 8 s on 4 vCPUs (Intel Xeon).", "The learned potential PET-OMat, screening and relaxations of candidate slabs, 5 runs (at most 96 atoms): from 88 s (1 face) to 12 min (12 faces) on 16 vCPUs (AMD EPYC), summing to 22 min.", "r²SCAN single point, 24 runs (spin-polarised): from 17 s (18 atoms, 96 k-points) to 12 min (72 atoms, 70 k-points, cell with vacuum) on 16 vCPUs, summing to 90 min.", "r²SCAN single point, 4 runs (18 atoms, spin-polarised): from 20 s (60 k-points) to 31 s (72 k-points) on 4 vCPUs (AMD EPYC), summing to 1.7 min.", "r²SCAN relaxation in a fixed cell, 5 runs (spin-polarised, cell with vacuum): from 81 s (72 atoms, 6 k-points, 6 steps) to 6.2 min (108 atoms, 12 k-points, 8 steps) on 16 vCPUs (AMD EPYC), summing to 18 min.", "r²SCAN single point with band energies, 2 runs (spin-polarised, cell with vacuum): 6.1 min (108 atoms, 18 k-points, bands at 22 k-points) and 9.8 min (72 atoms, 70 k-points, bands at 29 k-points) on 16 vCPUs (AMD EPYC).", "r²SCAN single point with band energies (18 atoms, 45 k-points, bands at 1 k-point, spin-polarised): 12 s on 4 vCPUs (AMD EPYC).", "HSE06 single point with band energies (18 atoms, 45 k-points, bands at 2 k-points, spin-polarised): 45 s on 16 vCPUs (AMD EPYC).", "HSE06 single point, 2 runs (spin-polarised, cell with vacuum): 6.3 min (54 atoms, 12 k-points) and 7.2 min (72 atoms, 6 k-points) on 16 vCPUs (AMD EPYC).", "Together these used 43 vCPU-hours.", "These runs were for 6 cuts of its faces together."]}}